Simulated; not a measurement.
{"formula": "Mo2C", "space_group": "Pnnm", "property": "surface energy and work function", "of": {"face": "(0 1 0)", "termination": "Mo, with C at 0.81 Å beneath it as cut"}, "method": {"name": "r²SCAN on a slab", "program": "dft", "known_error": "In our r²SCAN tests, work functions were 0.2 eV too low on average and up to 0.7 (37 faces of 16 crystals), and five elements' mean surface energies within 21% of measurement; compounds' are untested."}, "notes": ["The surface stress is rough: in our test on one face of a metal, it went from 0.8 to 1.9 N/m with the mesh and the thickness.", "The cut breaks 56.5 Mo–Mo (2.96 to 3.03 Å) and 14.1 Mo–C (2.14 Å) bonds per nm², for the two new faces together.", "The slab is bare and stoichiometric. A learned potential (PET-OMat) chose its cut and starting positions, from which r²SCAN relaxed it. A reconstruction may have been missed, and no other thickness was tried."], "structure": {"cell": {"a": 4.694, "b": 5.247, "c": 3.019}, "sites": [["Mo", "4g", 0.2415, 0.345, 0], ["C", "2a", 0, 0, 0]], "relaxed_in": "r²SCAN", "starting_structure": "a calculated one from the Alexandria database", "slab": {"atoms": 18, "thickness_A": 15.7, "surface_cell": {"a": 3.02, "b": 4.69, "gamma": 90.0}}}, "values": {"surface_energy_J_per_m2": 3.1, "work_function_eV": 3.72, "tensile_surface_stress_averaged_over_directions_N_per_m": 2.4, "outer_atoms_move_out_from_slab_middle_A": {"Mo": -0.24}}, "measured": ["Measured on Mo2C (phase not stated): work function 4.74 eV."], "ground_state": {"method": "r²SCAN", "program": "dft", "energy_above_hull_meV_per_atom": 0, "magnetic_order": "none"}, "run_times": {"this_property": ["The learned potential PET-OMat, first guess at the structure, which DFT may not use (6 atoms): 9 s on 4 vCPUs (Intel Xeon).", "The learned potential PET-OMat, screening and relaxations of candidate slabs, 3 runs (at most 112 atoms): from 43 s (1 face) to 3.3 min (14 faces) on 16 vCPUs, summing to 4.8 min.", "r²SCAN relaxation in a fixed cell, 4 runs (cell with vacuum): from 23 s (18 atoms, 96 k-points, 5 steps) to 38 s (30 atoms, 49 k-points, 6 steps) on 16 vCPUs (AMD EPYC), summing to 2.0 min.", "r²SCAN single point, 8 runs: from 6 s (6 atoms, 2,772 k-points) to 35 s (30 atoms, 110 k-points, cell with vacuum) on 16 vCPUs (AMD EPYC), summing to 2.6 min.", "Together these used 2.5 vCPU-hours.", "These runs were for 4 cuts of its faces together."]}}